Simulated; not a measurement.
{"formula": "LaNi2Si", "space_group": "P6_3/mmc", "property": "relaxed structure and formation energy", "method": {"name": "r²SCAN", "program": "dft", "known_error": "On alloys and other crystals with few anions or none in our tests, it missed measured formation enthalpies by 0.05 eV per atom and volumes by 1.5% on average. Its competing phases and elements may have used any of our builds. Put on one zero, their energies agreed within 0.13 meV per atom in nine of ten, but about one magnetic run in fifty ended in another state."}, "notes": ["A learned potential took the relaxation's first steps, and DFT finished it. No distortion of lower symmetry was looked for, except any that an order of spins or orbitals brings, so the crystal may be unstable against one.", "The hull is built from a list of measured and predicted phases of these elements, in the same method. Most of those were relaxed by a learned potential and then loosely by DFT, which in a few left the potential's cell as it was.", "In our tests the cohesive energies of 22 transition metals missed by 0.4 eV per atom on average, and a compound carries its elements' errors in proportion.", "The states at the Fermi level are averaged over about 0.1 eV.", "The formation energy is relative to double hcp La, ferromagnetic fcc Ni and diamond Si."], "values": {"formation_energy_eV_per_atom": -0.649, "energy_above_hull_meV_per_atom": 12, "cohesive_energy_eV_per_atom": 5.13, "band_gap_eV": 0.0, "states_at_fermi_level_per_eV_per_atom": 0.58, "unenhanced_sommerfeld_coefficient_mJ_per_K2_per_mol_of_atoms": 1.37, "density_g_per_cm3": 6.76, "volume_Å3_per_atom": 17.47, "magnetic_order": "none", "dimensions_of_bonding": 3, "is_polar": false, "nearest_neighbours_Å": {"Ni–Si": 2.36, "La–Ni": 2.93}, "neighbours": {"La": "8 Ni (2 at 2.93 and 6 at 3.11 Å), 6 Si at 3.41 Å and 6 La at 4.01 Å", "Ni": "3 Si at 2.36 Å, 3 Ni at 2.47 Å and 4 La (1 at 2.93 and 3 at 3.11 Å)", "Si": "6 Ni at 2.36 Å and 6 La at 3.41 Å [icosahedron]"}, "lowest_mixture_of_other_formulas": [{"formula": "La2Ni3Si2", "space_group": "P2_1/c", "share_of_atoms": 0.7, "formation_energy_eV_per_atom": -0.709}, {"formula": "LaNi4Si", "space_group": "Cmmm", "share_of_atoms": 0.3, "formation_energy_eV_per_atom": -0.503, "structure_is_from": "the Materials Project"}], "energy_above_that_mixture_meV_per_atom": -2}, "measured": ["Measured on LaSiNi2 (R-3m): volume 17.63 Å³/atom (293 K, diffraction)."], "structure": {"cell": {"a": 4.014, "c": 10.015}, "sites": [["La", "2c", "1/3", "2/3", 0.25], ["Ni", "4f", "1/3", "2/3", 0.543], ["Si", "2a", 0, 0, 0]], "relaxed_in": "r²SCAN", "before_relaxation": {"source": "a calculated one from the Open Quantum Materials Database", "space_group": "P6_3/mmc", "cell": {"a": 4.037, "c": 9.953}, "sites": [["La", "2c", "1/3", "2/3", 0.25], ["Ni", "4f", "1/3", "2/3", 0.5448], ["Si", "2a", 0, 0, 0]]}}, "notes_on_the_results": {"notes": ["The crystal lies 12 meV per atom above another structure of this formula, a measured one (COD 7245810) in space group R-3m. That structure has a formation energy of −0.661 eV per atom and 17.4 Å³ per atom, and is listed with 4 atoms in its primitive cell. On its own mesh of k-points, that structure's gap is zero in r²SCAN.", "No lower state came from starting with parallel or opposed spins."]}, "run_times": {"relaxation_and_ground_state": ["The learned potential PET-OMat, first guess at the structure, which DFT may not use (8 atoms): 10 s on 4 vCPUs (AMD EPYC).", "r²SCAN single point, 10 runs (8 atoms): from 7 s (324 k-points, light settings) to 17 s (324 k-points, spin-polarised, light settings) on 4 vCPUs (AMD EPYC), summing to 2.0 min.", "r²SCAN single point, 2 runs (16 atoms, 200 k-points, spin-polarised, light settings): 14 s each on 16 vCPUs (AMD EPYC).", "r²SCAN relaxation (8 atoms, 324 k-points, 5 steps): 17 s on 4 vCPUs (AMD EPYC).", "r²SCAN relaxation (8 atoms, 720 k-points, 4 steps): 8 s on 16 vCPUs (AMD EPYC).", "r²SCAN single point with band energies (8 atoms, 400 k-points, bands at 138 k-points): 19 s on 4 vCPUs (AMD EPYC).", "Together these used 21 vCPU-minutes."]}}